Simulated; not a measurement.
{"formula": "BaReH9", "space_group": "Cmcm", "property": "refractive index and optical absorption", "method": {"name": "r²SCAN by independent particles, moved to HSE06's gap, without excitons, local fields, phonons or spin–orbit coupling", "program": "dft", "known_error": "In our tests on 54 crystals with direct gaps over 1.2 eV, it missed the refractive index measured below the gap by 3% on average, while Abbe numbers were about a quarter too high, and absorption near the edge was often only half the measured."}, "notes": ["If p, d or f levels of Re form a band edge, spin–orbit coupling mixes them, which can brighten a weak or forbidden transition, though not one that parity forbids, and can shrink the spread between polarisations.", "The remaining notes are on the crystal's structure and ground state.", "The gap in r²SCAN is typically 20 to 30% too narrow, by our tests.", "With spin–orbit coupling a gap in r²SCAN is usually too narrow, so it needn't be nearer the real one than the gap without."], "caution": "Some of these results are doubtful; see the notes after them.", "structure": {"cell": {"a": 5.287, "b": 9.145, "c": 9.363}, "sites": [["Ba", "4a", 0, 0, 0], ["Re", "4c", 0, 0.3334, 0.25], ["H", "4c", 0, 0.1527, 0.25], ["H", "8f", 0, 0.4234, 0.0946], ["H", "8g", 0.225, 0.4652, 0.25], ["H", "16h", 0.2281, 0.2656, 0.1411]], "relaxed_in": "r²SCAN", "starting_structure": "a calculated one from the Open Quantum Materials Database"}, "values": {"refractive_index_at_long_wavelengths": 1.92, "electronic_permittivity": 3.69, "refractive_index_at_589_nm": 1.96, "refractive_index_at_589_nm_by_polarisation": {"along a": 1.94, "along b": 1.95, "along c": 1.98}, "birefringence_at_long_wavelengths": 0.039, "birefringence_at_589_nm": 0.043, "abbe_number": 34, "onset_of_direct_absorption_at_1_per_μm_eV": 5.28, "onset_above_band_gap_eV": 0.18, "onset_of_direct_absorption_at_10_per_μm_eV": 5.86, "direct_absorption_at_589_nm_per_μm": 0, "efficiency_of_an_ideal_solar_cell_0.5_μm_thick_by_direct_absorption_percent": 0.0}, "ground_state": {"method": "r²SCAN", "program": "dft", "energy_above_hull_meV_per_atom": 0, "magnetic_order": "none"}, "notes_on_the_results": {"notes": ["Every transition is moved up by 0.69 eV, which makes the least direct gap 5.10 eV, as in HSE06. That is also its band gap.", "The transition across r²SCAN's least direct gap, at Γ, is weak: its Kane energy 2|p|²/m is 0.47 eV, as a mean over polarisations (0.00 along a, 1.4 along b and 0.00 along c). The first transition at that point whose mean Kane energy is 1 eV or more lies 0.77 eV higher.", "Some polarisation reaches 1 per μm at 5.15 eV, and at 5.49 eV all of them do, a spread of 0.34 eV. By axis, it is first reached at 5.49 eV along a, 5.15 eV along b and 5.29 eV along c.", "Up to 12 eV, the mean ε₂, smoothed, has peaks of 4.6 at 6.9 eV and 7.2 at 8.7 eV.", "Spin–orbit coupling, which is left out, narrows the least direct gap by 0.25 eV, and may move the onsets by as much.", "The onsets share the error of HSE06's gap. In our tests on crystals other than halides to which it gave 4 to 6 eV, HSE06 missed 14 measured band gaps by 0.4 eV on average, nearly always too narrow, and 28 edges of absorption by as much, either way."]}, "run_times": {"this_property": ["HSE06 single point with band energies (22 atoms, 24 k-points, bands at 1 k-point): 12 s on 16 vCPUs (AMD EPYC).", "r²SCAN single point with independent-particle optics, 2 runs (22 atoms, 81 k-points): 12 s (1 k-point for the optics, 55 empty bands) and 1.9 min (75 empty bands) on 4 vCPUs (AMD EPYC).", "Together these used 12 vCPU-minutes."]}}